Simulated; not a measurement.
{"formula": "CeY3Ru3", "space_group": "R3m", "property": "relaxed structure and formation energy", "method": {"name": "r²SCAN", "program": "dft", "known_error": "On alloys and other crystals with few anions or none in our tests, it missed measured formation enthalpies by 0.05 eV per atom and volumes by 1.5% on average. Its competing phases and elements may have used any of our builds. Put on one zero, their energies agreed within 0.13 meV per atom in nine of ten, but about one magnetic run in fifty ended in another state."}, "notes": ["A learned potential took the relaxation's first steps, and DFT finished it. No distortion of lower symmetry was looked for, except any that an order of spins or orbitals brings, so the crystal may be unstable against one.", "The hull is built from a list of measured and predicted phases of these elements, in the same method. Most of those were relaxed by a learned potential and then loosely by DFT, which in a few left the potential's cell as it was.", "In our tests the cohesive energies of 22 transition metals missed by 0.4 eV per atom on average, and a compound carries its elements' errors in proportion.", "The states at the Fermi level are averaged over about 0.1 eV.", "The formation energy is relative to fcc Ce, hcp Y (ferromagnetic in r²SCAN, unlike the real metal; the moments lower that metal by about 40 meV per Y atom) and hcp Ru.", "r²SCAN leaves the 4f electron of trivalent Ce at the Fermi level, which can make an insulator a metal. A partly filled 4f shell has several states in r²SCAN, and a calculation can end in one that is up to 0.1 eV per atom above the lowest."], "values": {"formation_energy_eV_per_atom": -0.395, "energy_above_hull_meV_per_atom": 18, "cohesive_energy_eV_per_atom": 5.43, "band_gap_eV": 0.0, "states_at_fermi_level_per_eV_per_atom": 0.52, "unenhanced_sommerfeld_coefficient_mJ_per_K2_per_mol_of_atoms": 1.22, "density_g_per_cm3": 7.69, "volume_Å3_per_atom": 21.91, "magnetic_order": "none", "dimensions_of_bonding": 3, "is_polar": true, "nearest_neighbours_Å": {"Ce–Ru": 2.55, "Y–Ru": 2.85}, "neighbours": {"Ce": "6 Ru (3 at 2.55 and 3 at 3.35 Å) and 6 Y (3 at 3.43 and 3 at 3.56 Å)", "Y": "6 Ru at 2.85 to 3.11 Å, 2 Ce at 3.43 and 3.56 Å and 4 Y at 3.48 Å", "Ru": "2 Ce at 2.55 and 3.35 Å and 6 Y at 2.85 to 3.11 Å"}, "shortest_distances_of_other_pairs_Å": {"Ru–Ru": 3.39}, "lowest_mixture_of_other_formulas": [{"formula": "CeY2Ru2", "space_group": "Immm", "share_of_atoms": 0.714, "formation_energy_eV_per_atom": -0.448, "structure_is_from": "Alexandria"}, {"formula": "Y3Ru2", "space_group": "I4/mmm", "share_of_atoms": 0.179, "formation_energy_eV_per_atom": -0.331, "structure_is_by_analogy": true}, {"formula": "YRu2", "space_group": "P6_3/mmc", "share_of_atoms": 0.107, "formation_energy_eV_per_atom": -0.314, "structure_is_from": "the Materials Project"}], "energy_above_that_mixture_meV_per_atom": 18}, "structure": {"cell": {"a": 9.41, "c": 6}, "sites": [["Ce", "3a", 0, 0, 0], ["Y", "9b", 0.1369, 0.8631, 0.4617], ["Ru", "9b", 0.1552, 0.8448, 0.9464]], "relaxed_in": "r²SCAN", "before_relaxation": {"source": "a calculated one from the Alexandria database", "space_group": "R3m", "cell": {"a": 9.468, "c": 6.022}, "sites": [["Ce", "3a", 0, 0, 0], ["Y", "9b", 0.1363, 0.8637, 0.4603], ["Ru", "9b", 0.1571, 0.8429, 0.9401]]}}, "notes_on_the_results": {"notes": ["Another structure of this formula, one built by analogy with a form of Y₃Ru₃Al, in space group Cmcm, lies 9 meV per atom below the crystal. That structure has a formation energy of −0.404 eV per atom and 22.3 Å³ per atom, and is listed with 14 atoms in its primitive cell. On its own mesh of k-points, that structure's gap is zero in r²SCAN.", "The relaxed crystal is itself among the listed phases, one from Alexandria.", "No lower state came from starting with parallel spins."]}, "run_times": {"relaxation_and_ground_state": ["The learned potential PET-MAD, first guess at the structure, which DFT may not use (7 atoms): 11 s on 4 vCPUs (AMD EPYC).", "r²SCAN single point, 5 runs (7 atoms): from 8 s (6×6×6 k-mesh, light settings) to 27 s (6×6×6 k-mesh, spin-polarised, light settings) on 4 vCPUs (Intel Xeon), summing to 83 s.", "r²SCAN relaxation (7 atoms, 7×7×7 k-mesh, 6 steps): 5 s on 16 vCPUs (AMD EPYC).", "r²SCAN single point with band energies (7 atoms, 7×7×7 k-mesh, bands at 184 k-points): 13 s on 16 vCPUs (Intel Xeon).", "Together these used 11 vCPU-minutes."]}}